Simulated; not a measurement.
{"formula": "NdMg", "space_group": "Pm-3m", "property": "orbital make-up of the electronic states", "method": {"name": "r²SCAN, with Löwdin's projections of the states", "program": "our DFT code", "known_error": "In our tests on 61 crystals, our DFT code and VASP agreed within 0.05 eV on a centre and 1 point on a share nine times in ten, but another choice of orbitals often changes a share by 10 to 60% of itself, and typically moves a centre by 0.1 eV, or by 0.3 for an early metal's d and 0.7 for a metal's p."}, "notes": ["Our DFT code projects the states on free atoms' orbitals, made orthogonal by Löwdin's method, and our own script averages over energy, so counts and shares are approximate.", "A shell's centre is the mean energy of the middle 80% of its filled states, over all its element's atoms, and its marks are the means around their 10% and 90% points. Its count includes its share of the bonds, so a formally empty shell has one too.", "Energies are from the Fermi level, and states are counted down to −17 eV. A shell may have gaps between its marks, so its centre is a mean and needn't be a level. Weight in a distant band can pull a mark far out, and the centre too.", "Densities of states are of both spins, and are converged to about 5%, except beside narrow peaks and in dips. Those at the Fermi level are averaged over about 0.1 eV, so beside a steep edge they take in its tail.", "The rest of the states lies in shells that aren't named, such as most elements' outer s, or in no orbital, as between the atoms. Most metals' empty p shells aren't projected on, so their neighbours' counts and shares take in part of that weight.", "The d shell of Nd is wide enough to take in part of the neighbours' states, so its weight in the filled states and at the Fermi level can be too high.", "The remaining notes are on the crystal's structure and ground state.", "Nd is calculated as trivalent, with its 4f electrons held in the core, so their moment and levels are left out. Its PAW file is pslibrary's, regenerated with an added f projector that was set by agreement with VASP."], "caution": "The crystal's structure or ground state is in some doubt; see the notes after the results.", "values": {"filled_shells": {"Nd 5d": {"electrons_per_atom": 2.7, "centre_eV": -1.08, "lower_mark_eV": -2.7, "upper_mark_eV": -0.2}}, "states_at_the_fermi_level_per_eV_per_atom": 1.08, "mean_states_per_eV_per_atom_in_ranges_from_the_fermi_level": {"−1.5 to 0 eV": 0.9, "−0.3 to 0 eV": 0.94, "0 to 0.3 eV": 1.03, "0 to 1.5 eV": 0.82}, "shares_at_the_fermi_level_percent": {"Nd 5d": 81, "the rest": 19}, "states_at_the_fermi_level_per_eV_per_atom_of_its_element": {"Nd 5d": 1.74}}, "structure": {"cell": {"a": 3.894}, "sites": [["Nd", "1a", 0, 0, 0], ["Mg", "1b", 0.5, 0.5, 0.5]], "relaxed_in": "r²SCAN", "starting_structure": "a measured one from the Crystallography Open Database"}, "ground_state": {"method": "r²SCAN", "program": "our DFT code", "energy_above_hull_meV_per_atom": 0, "magnetic_order_without_4f_moments": "none"}, "notes_on_the_results": {"notes": ["Within 1.5 eV of the Fermi level the density of states, per eV and atom and averaged over about 0.1 eV, is highest (1.22) at −0.95 eV. It stays above half of that from −1.33 to +0.47 eV. Within 1.5 eV of the Fermi level it is lowest (0.23) at +0.70 eV.", "The remaining notes are on the crystal's structure and ground state.", "Learned potentials relaxed some other structures of this formula and put them higher, and DFT didn't calculate them, so one may still be lower."]}, "run_times": {"this_property": ["Our DFT code, r²SCAN single point with density of states (2 atoms, 9×9×9 k-mesh, 17×17×17 k-mesh for the density of states): 5 s on 4 vCPUs (AMD EPYC)."]}}